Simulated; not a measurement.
{"formula": "Mg6Sb2PN", "space_group": "Fm-3m", "property": "electric field gradients and quadrupole couplings", "method": {"name": "r²SCAN", "program": "dft", "known_error": "In our tests on 74 crystals, 83 quadrupole couplings of various elements lay typically 10% from the measured ones, and within 25% four times in five, though small ones can be far off."}, "notes": ["The gradients are for atoms at rest. Vzz is the tensor's principal value of largest size. A coupling is the size of eQVzz/h, for the isotope's tabulated quadrupole moment Q (Stone, IAEA, INDC(NDS)-0833, 2021).", "Spin–orbit coupling is left out, which can move the gradients at and beside Sb. In our tests it moved some heavy elements' by next to nothing, and Bi's in Bi₂Se₃ by over half.", "The remaining notes are on the crystal's structure and ground state.", "With spin–orbit coupling a gap in r²SCAN is usually too narrow, so it needn't be nearer the real one than the gap without."], "caution": "The crystal's structure or ground state is in some doubt; see the notes after the results.", "structure": {"cell": {"a": 9.176}, "sites": [["Mg", "24e", 0.2693, 0, 0], ["Sb", "8c", 0.25, 0.25, 0.25], ["P", "4a", 0, 0, 0], ["N", "4b", 0.5, 0.5, 0.5]], "relaxed_in": "r²SCAN", "starting_structure": "a calculated one from the Alexandria database"}, "values": {"sites": {"Mg": {"Vzz_1e21_V_per_m2": -3.85, "asymmetry": 0.0, "Vzz_axis": "along ⟨100⟩ (towards a neighbouring N)", "isotope": "25Mg", "quadrupole_coupling_size_MHz": 18.5, "highest_NQR_line_MHz": 5.55}, "Sb": {"Vzz_1e21_V_per_m2": 0.0}, "P": {"Vzz_1e21_V_per_m2": 0.0}, "N": {"Vzz_1e21_V_per_m2": 0.0}}}, "ground_state": {"method": "r²SCAN", "program": "dft", "energy_above_hull_meV_per_atom": 65, "magnetic_order": "none"}, "notes_on_the_results": {"notes": ["Among the atoms of Mg, Vzz lies along 3 different directions.", "The remaining notes are on the crystal's structure and ground state.", "Without spin–orbit coupling, a narrow gap in r²SCAN of a compound of Sb, Te, Hg or Tl can be too wide as well as too narrow."]}, "run_times": {"this_property": ["r²SCAN single point with electric field gradients (10 atoms, 6×6×6 k-mesh): 5 s on 4 vCPUs (AMD EPYC)."]}}